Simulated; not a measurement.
{"formula": "LiSb3O8", "space_group": "P2_1/c", "property": "Mössbauer parameters", "of": {"nucleus": "121Sb"}, "method": {"name": "r²SCAN", "program": "dft", "known_error": "In our tests its isomer shifts missed 16 measured ones by 0.5 mm/s on average, and its quadrupole couplings missed 83 measured ones of various elements, three of them Sb's, by 10% in the median."}, "notes": ["The parameters are for atoms at rest. Velocities are for the γ ray of 37.13 keV. The coupling is eQVzz, for the ground level's tabulated quadrupole moment Q of −543 mb (Stone, IAEA, INDC(NDS)-0833, 2021). A site's number counts its element's sites in the structure's order.", "The isomer shift is against InSb, from the density at the nucleus by a straight line that is fitted to the measured shifts of 16 sites. In our tests that line put InSb itself at +0.47 mm/s, and not at zero. How well it ranks similar crystals hasn't been tested.", "Spin–orbit coupling is left out, which can move the gradients at and beside Sb. In our tests it moved some heavy elements' by next to nothing, and Bi's in Bi₂Se₃ by over half.", "The remaining notes are on the crystal's structure and ground state.", "The gap in r²SCAN is typically 20 to 30% too narrow, by our tests."], "structure": {"cell": {"a": 5.624, "b": 4.721, "c": 10.3, "beta": 96.45}, "sites": [["Li", "2a", 0, 0, 0], ["Sb", "2d", 0.5, 0, 0.5], ["Sb", "4e", 0.2367, 0.0211, 0.7513], ["O", "4e", 0.0139, 0.1903, 0.1764], ["O", "4e", 0.2352, 0.6687, 0.0815], ["O", "4e", 0.2825, 0.2063, 0.9205], ["O", "4e", 0.4785, 0.7176, 0.8259]], "relaxed_in": "r²SCAN", "starting_structure": "a measured one from the Crystallography Open Database"}, "values": {"sites": {"Sb1": {"isomer_shift_mm_per_s": 8.05, "quadrupole_coupling_mm_per_s": -7.79, "Vzz_1e21_V_per_m2": 17.8, "asymmetry": 0.49, "Vzz_axis": "at 82° to its shortest bond (to O)"}, "Sb2": {"isomer_shift_mm_per_s": 8.26, "quadrupole_coupling_mm_per_s": 4.04, "Vzz_1e21_V_per_m2": -9.21, "asymmetry": 0.08, "Vzz_axis": "towards a neighbouring O"}}, "mean_isomer_shift_mm_per_s": 8.19}, "ground_state": {"method": "r²SCAN", "program": "dft", "energy_above_hull_meV_per_atom": 0, "magnetic_order": "none"}, "notes_on_the_results": {"notes": ["By Löwdin's projections, Sb1's valence shell holds 0.98 s and 1.73 p electrons, of which the p orbital along the axis of Vzz holds 0.56 electrons, and the two across it 0.58 each on average; Sb2's valence shell holds 0.97 s and 1.74 p electrons, of which the p orbital along the axis of Vzz holds 0.58 electrons, and the two across it 0.58 each on average. These counts move charge from anions to cations, so they compare only between sites with like neighbours, and to about 0.03 electron. In our tests an imbalance of under 0.2 electron followed the gradient poorly. In a few test crystals an s electron was worth about −19 mm/s of shift, and a p electron +1."]}, "run_times": {"this_property": ["r²SCAN single point with electric field gradients (24 atoms, 144 k-points): 8 s on 16 vCPUs (AMD EPYC).", "r²SCAN single point (24 atoms, 144 k-points): 13 s on 16 vCPUs (AMD EPYC).", "Together these used 5.6 vCPU-minutes."]}}